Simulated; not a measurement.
{"step": "SiH4* → SiH3* + H*", "covered_by": "Cl*, 12 in the cell, or 8.9 a nm²", "face": "Mo₃Si(110)", "about": "Part of a network of reactions for the thermal atomic layer deposition of Mo3Si on itself. The slab was cut from the crystal at rev-vdW-DF2's lattice (a = 4.891 Å), and is 6.7 Å thick, with its lowest 44% of atoms held and Si outermost. In rev-vdW-DF2 it had the lowest surface energy of 15 endings of 5 low-index faces that aren't polar, each in its smallest cell, at chemical potentials midway between those of the film's equilibria with its two neighbouring solids. In rev-vdW-DF2's tests of this slab with Cl, CO and an adatom, a finer k-mesh than the energies' moved an energy of adsorption by up to 0.008 eV (0.5%), a wider cell (where the site was the same) by 0.005 eV (0.3%), and more held layers by 0.05 eV (3.1%), where the percentages are of those energies' mean size.", "method": "Plane-wave PAW DFT in our DFT code. rev-vdW-DF2 made the structures and vibrations, from starts that learned potentials proposed, and r²SCAN+rVV10, optB88-vdW and RPBE are single points on those structures. optB88-vdW is close kin to rev-vdW-DF2, so their agreement shows little. RPBE has no dispersion, so it binds large fragments too weakly, to the slab and to each other. A star marks what is adsorbed. Energies are electronic, with no zero-point energy unless they say so. PET-MAD ran with D3 dispersion. The slab is Mo48Si24, with its lowest 32 atoms held, in a cell of 1.35 nm² by 25 Å, with a dipole correction. Its k-mesh is 2×2 shifted for structures and 3×3 shifted for energies, which are extrapolated from a Gaussian smearing of 0.2 eV. Each energy had a search for lower electronic states. rev-vdW-DF2's also tested for a magnet, and the other methods have spin only where it found one. In a bond or a structure the slab's atoms are marked (s) and the layer's (l), and z is from the slab's highest atom under the layer alone. Atoms count as bonded within 1.22 times the sum of their covalent radii plus 0.1 Å, and hollows of different stacking aren't told apart. Wavenumbers are with the slab held still, so by the reduced mass the stretch of a bond to one of its atoms is too low, by up to about half where that atom is much the lighter. The layer is held still too, so the stretch of a heavy atom's bond to one of its light atoms can be several times too low. The layer's copies are spectators, and whatever the equation names is added to them. Every structure has that same count, which stay whole on the slab but are arranged anew, and its energy is taken against the layer alone, as its own search arranged it, which needn't be the lowest way. What is added can squeeze the spectators into the rest of a small cell, which can cost more than on a wide face at this coverage. Only a metal atom that is added, bare or in a complex, may bond to spectators, and not if one of its ligands is their like. Any other bond to one counts as another species, and so as another step. Whether such a layer would form, or last at a process's temperature, isn't tested here. Each reactant and product is at its lowest found, in a cell of its own with the whole layer. But SiH4* was sought by landing the free molecule, so a lower form may lie behind a barrier. A path may pass through such a form, and the values still count from the given one.", "the_layer_alone_in_rev-vdW-DF2": {"copies_by_their_bonds": {"Cl to 1 Mo": 4, "Cl to 1 Si": 4, "Cl to 1 Mo and 1 Si": 4}}, "search": "The learned potential PET-MAD began 18 scans and 40 guesses with the bonds half made, tried tops in 64 further arrangements of the spectators, and refined the lowest. DFT tried 2 of its lowest paths, and a lower one may exist. Moves between sites, of the spectators too, are taken to be faster than the step.", "known_errors": ["Against 15 barriers of small molecules on Ru, Rh, Ir and NiAl, derived from measurements (three are those of functionals that match molecular beams, one of them RPBE), the mean absolute error was 0.41 eV (46% of the mean size) in rev-vdW-DF2, 0.50 (55%) in r²SCAN+rVV10, 0.35 (39%) in optB88-vdW and 0.16 (18%) in RPBE. On average rev-vdW-DF2 put the 7 from the gas 0.56 eV (77%) too low, the 5 splittings on the surface 0.29 eV (31%) too low and the 3 recombinations 0.28 eV (22%) too high. In rev-vdW-DF2, 29 differences between them of over 0.2 eV (0.87 on average) were 58% off, and 86% had the right sign. So rev-vdW-DF2 missed our pass mark (0.2 eV and 25%, with differences under 50% off and 85% right in sign). RPBE met it. Trends between faces are barely tested. No measured case had a halogen, a precursor or a large ligand, or was on Mo or a silicide.", "That check is of clean faces. Among spectators only two values were checked, water's binding among O on Ru and CO's barrier to burning among O on Rh (with 0.44 of a layer, against the measured 0.5), and the mean absolute error was 0.18 eV (20% of the mean size) in rev-vdW-DF2, 0.33 (37%) in r²SCAN+rVV10, 0.18 (21%) in optB88-vdW and 0.27 (30%) in RPBE. These are too few for a pass.", "A lower arrangement may exist. A fragment that is no step's reactant has seldom had such a start.", "Of 161 random states and tops on covered faces, a search twice as long from another seed found one lower by over 0.1 eV for 29 (18%), by 1.12 eV at most, and only a higher one for 25. It found one for 1 of the 2 that had none.", "In 14 random cases with no spin in the narrower cells, VASP's r²SCAN+rVV10 gave the saddles' heights over their two ends within 0.008 eV of this program's on average (1.0% of their mean size), and 0.04 eV at worst."], "outcome": "The top is a saddle that was converged on DFT's forces, with a negative curvature along its mode. DFT relaxations from its two sides gave the structures before and after it. Those could stop at 0.05 eV/Å, so either may be a shelf and no true minimum.", "top_above_the_reactants_eV": {"covered": {"rev-vdW-DF2": 1.08, "r²SCAN+rVV10": 1.1, "optB88-vdW": 1.36, "RPBE": 2.08, "range": "1.00 eV, 71% of their mean size (0.28 eV without RPBE)"}, "clean": {"rev-vdW-DF2": 0.2, "r²SCAN+rVV10": 0.23, "optB88-vdW": 0.21, "RPBE": 0.2}}, "top_above_the_free_molecule_eV": {"covered": {"rev-vdW-DF2": 0.91, "r²SCAN+rVV10": 0.85, "optB88-vdW": 1.16, "RPBE": 2.12, "range": "1.27 eV, 101% of their mean size (0.31 eV without RPBE)", "signs": "agree"}, "clean": {"rev-vdW-DF2": -1.19, "r²SCAN+rVV10": -1.29, "optB88-vdW": -1.05, "RPBE": -0.63}}, "top_above_the_products_eV": {"covered": {"rev-vdW-DF2": 0.53, "r²SCAN+rVV10": 0.63, "optB88-vdW": 0.6, "RPBE": 0.65, "range": "0.12 eV, 20% of their mean size (0.10 eV without RPBE)"}, "clean": {"rev-vdW-DF2": 0.07, "r²SCAN+rVV10": 0.17, "optB88-vdW": -0.04, "RPBE": -0.03}}, "reaction_energy_eV": {"covered": {"rev-vdW-DF2": 0.55, "r²SCAN+rVV10": 0.47, "optB88-vdW": 0.77, "RPBE": 1.43, "range": "0.96 eV, 119% of their mean size (0.30 eV without RPBE)", "signs": "agree"}, "clean": {"rev-vdW-DF2": 0.13, "r²SCAN+rVV10": 0.06, "optB88-vdW": 0.25, "RPBE": 0.23}}, "rise_of_the_top_from_the_clean_face_eV": {"rev-vdW-DF2": 2.1, "r²SCAN+rVV10": 2.14, "optB88-vdW": 2.21, "RPBE": 2.75, "range": "0.65 eV, 28% of their mean size (0.11 eV without RPBE)", "signs": "agree"}, "rates": {"about": "By transition-state theory, at kT/h over the highest in free energy of the top and the two sides, with no tunnelling, diffusion or count of equivalent paths. Where two fragments meet, a constant is per site, and is to be multiplied by both coverages. The adsorbate's atoms vibrate harmonically on a rigid slab, with imaginary modes and those under 50 cm⁻¹ raised to that, which understates the entropy of what is loosely bound. They leave out the layer's own vibrations and the entropy of its arrangements.", "°C": [200, 300, 400], "forward": {"rev-vdW-DF2_zero_point_change_to_the_top_eV": -0.04, "rev-vdW-DF2_prefactor_over_the_top_at_300_°C_per_s": "1.0e+10", "log10_rate_constant_per_s": {"rev-vdW-DF2": [-1.0, 0.9, 2.2], "r²SCAN+rVV10": [-1.3, 0.6, 2.0], "optB88-vdW": [-4.0, -1.6, 0.1], "RPBE": [-11.6, -7.9, -5.3], "range": [10.6, 8.8, 7.5], "range_without_RPBE": [3.0, 2.5, 2.1]}}, "backward": {"rev-vdW-DF2_zero_point_change_to_the_top_eV": -0.04, "rev-vdW-DF2_prefactor_over_the_top_at_300_°C_per_s": "3.9e+12", "log10_rate_constant_per_s": {"rev-vdW-DF2": [7.4, 8.3, 9.0], "r²SCAN+rVV10": [6.3, 7.4, 8.2], "optB88-vdW": [6.7, 7.7, 8.5], "RPBE": [6.1, 7.3, 8.1], "range": [1.3, 1.0, 0.9], "range_without_RPBE": [1.1, 0.9, 0.8]}}, "from_the_gas": {"about": "Of an ideal gas that is trapped at every collision, and then either leaves or takes this step, on 15 sites a nm². It assumes a free way to where the path begins, which may be a ready hole in the layer, so the real chance may be orders of magnitude lower.", "collisions_per_site_and_s_at_10_Pa": [14000.0, 13000.0, 12000.0], "log10_chance_per_collision_if_the_way_in_is_free": {"rev-vdW-DF2": [-12.9, -11.2, -9.9], "r²SCAN+rVV10": [-12.3, -10.7, -9.5], "optB88-vdW": [-15.7, -13.4, -11.8], "RPBE": [-25.8, -21.8, -19.0], "range": [13.5, 11.1, 9.5], "range_without_RPBE": [3.4, 2.7, 2.3]}}}, "in_rev-vdW-DF2": {"apart": {"SiH4*": "it lies clear of the slab", "H*": "H to 2 Mo", "SiH3*": "Si to 1 Si"}, "along_the_path": {"before": {"eV_against_the_top_on_the_structures_mesh": -0.13, "parting_Si1–H3_Å": 1.73, "bonded": "Si to 1 Mo and 1 Si; H to 1 Mo; H to 1 Si"}, "top": {"eV_against_the_top_on_the_structures_mesh": 0.0, "parting_Si1–H3_Å": 2.28, "bonded": "Si to 1 Mo and 1 Si; H to 1 Mo; H to 1 Si"}, "after": {"eV_against_the_top_on_the_structures_mesh": -0.07, "parting_Si1–H3_Å": 2.71, "bonded": "Si to 1 Mo and 1 Si; H to 2 Mo; H to 1 Si"}}, "at_the_top": {"bonds_to_the_slab_Å": {"Si1–Si(s)": [2.45], "Si1–Mo(s)": [2.56], "H3–Mo(s)": [1.76], "H4–Si(s)": [1.65]}, "own_bonds_Å": {"Si1–H2": 1.48, "Si1–H4": 1.72, "Si1–H5": 1.48}, "bader_charge_e": -0.45, "bader_charges_e": {"Si1": 1.72, "H2": -0.59, "H3": -0.28, "H4": -0.69, "H5": -0.61}, "work_function_eV": {"the_layer_alone": 5.84, "with_it": 5.49}, "wavenumbers_cm-1": "512i 167 210 292 419 428 496 591 753 909 1181 1458 1719 2202 2237", "to_the_nearest_spectators_Å": ["H5–Cl(l) 2.54", "H4–Cl(l) 2.66", "H3–Cl(l) 2.97"], "structure_Å": "Si1 0.00 0.00 1.71; H2 -0.06 -1.06 2.75; H3 2.00 -0.39 0.69; H4 -1.70 0.01 1.48; H5 -0.03 1.32 2.38; Mo(s) 0.87 -0.44 -0.65; Si(s) -1.57 0.24 -0.15; Cl(l) -0.08 3.69 1.48; Cl(l) -3.04 2.30 1.68; Cl(l) 4.84 -0.56 1.52"}}, "notes": ["SiH4* is bound differently on the clean face (Si to 2 Mo and 2 Si; H to 1 Mo (×2)), so the two faces' values are of unlike states.", "Where a top lies below the reactants or the products, the barrier is only the rise to the higher of those."], "run_times": ["a search for a fragment's layers with the learned potential PET-MAD (92 atoms): 3,029 s on 16 vCPUs (AMD EPYC).", "anneals by molecular dynamics, and relaxations with a learned potential, and not DFT (84 atoms): 100 s on one shared H100.", "relaxations with a learned potential, and not DFT (84 atoms): 2 s on one shared H100.", "rev-vdW-DF2 relaxation of a slab in our DFT code, 5 runs (84 atoms): 75 to 119 s each on 16 vCPUs (AMD EPYC).", "rev-vdW-DF2 single point on a slab in our DFT code, with a search for lower electronic states, 4 runs (84 to 89 atoms): 36 to 422 s each on 16 vCPUs (AMD EPYC, Intel Xeon).", "a search for a fragment's poses with the learned potential PET-MAD (77 atoms): 244 s on 16 vCPUs (AMD EPYC).", "a search for a step's saddles with the learned potential PET-MAD, 2 runs (77 to 89 atoms): 805 to 1,021 s each on 16 vCPUs (AMD EPYC, Intel Xeon).", "a search for a fragment's poses among spectators with the learned potential PET-MAD (89 atoms): 673 s on 16 vCPUs (AMD EPYC).", "rev-vdW-DF2 search for a saddle and its ends in our DFT code, with the learned potential PET-MAD choosing the steps (89 atoms): 1,319 s on 16 vCPUs (Intel Xeon).", "r²SCAN+rVV10 single point on a slab in our DFT code, with a search for lower electronic states, 2 runs (84 to 89 atoms): 141 to 168 s each on 16 vCPUs (AMD EPYC).", "optB88-vdW single point on a slab in our DFT code, with a search for lower electronic states, 2 runs (84 to 89 atoms): 96 to 153 s each on 16 vCPUs (Intel Xeon).", "RPBE single point on a slab in our DFT code, with a search for lower electronic states, 2 runs (84 to 89 atoms): 47 to 159 s each on 16 vCPUs (AMD EPYC, Intel Xeon).", "rev-vdW-DF2 force constants of an adsorbate by finite differences in our DFT code (89 atoms): 1,203 s on 16 vCPUs (Intel Xeon)."]}